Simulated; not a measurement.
{"title": "SiCl₂(g) → SiCl₂*, at the two atoms of the upper terrace's last dimer (bare Si and bare Si) on otherwise H-covered Si(001)-2×1 with rebonded SB steps", "sort": "addition to dangling bonds", "process": "epitaxy on Si from the vapour, or its doping, pretreatment or contamination", "equation": "SiCl₂(g) → SiCl₂*", "surface": "H-covered Si(001)-2×1 with rebonded SB steps: a strip of the top layer, three dimers long, that repeats every eight surface spacings. The steps cross its dimer rows, and the lower terrace's first atoms are bonded to their edges. Each dangling bond bears H, except at the reacting site. The site is the two atoms of the upper terrace's last dimer (Si and Si), which are bare. What it costs to uncover a site isn't counted. In the equation, * marks a group on the surface.", "molecules": ["dichlorosilylene"], "series": [{"series": "addition to dangling bonds, as the site changes (reaction: SiCl₂(g) → SiCl₂*; crystal: Si; face: (001)-2×1 with rebonded SB steps; cover of the other sites: H)", "what_changes": "the site", "here": "at the two atoms of the upper terrace's last dimer (bare Si and bare Si)"}, {"series": "addition to dangling bonds, as the reaction changes (crystal: Si; face: (001)-2×1 with rebonded SB steps; cover of the other sites: H; at the two atoms of the upper terrace's last dimer (bare Si and bare Si))", "what_changes": "the reaction", "here": "SiCl₂(g) → SiCl₂*"}, {"series": "addition to dangling bonds, as the cover of the other sites changes (reaction: SiCl₂(g) → SiCl₂*; crystal: Si; face: (001)-2×1 with rebonded SB steps; at the two atoms of the upper terrace's last dimer (bare Si and bare Si))", "what_changes": "the cover of the other sites", "here": "H"}], "method": {"slab": "The slab has 7 atomic layers, and was built at the bulk's r²SCAN+rVV10 lattice constants. Its lowest two layers are held, as is the underside's ending of H. The top's reconstruction and cover were chosen, and weren't tested against others. For this record DFT relaxed all but the 128 held atoms of the slab's 294 (Si₂₀₄H₉₀), in a periodic cell of 15.37 by 30.75 Å at 90° (4.73 nm²) that is 27.5 Å high.", "dft": "Plane-wave PAW DFT in our DFT code, with a cutoff of 510 eV (around which the plane waves fade out), the single k-point (0.25, 0.25), Gaussian smearing of 0.02 eV and a dipole correction. Each gas is one molecule in a box, at the same cutoff. Structures were converged on r²SCAN+rVV10's own forces, to 0.03 eV/Å unless a doubt says otherwise, by our optimiser, in which a learned potential only chooses the next point. Each energy is then a single point with a search for lower electronic states, magnetic ones included. The values in HSE06-D3(BJ), rev-vdW-DF2 and RPBE are such single points on r²SCAN+rVV10's structures, and not those methods' own minima or saddles. RPBE has no dispersion term, so can put a state that dispersion binds, as it does a large adsorbed molecule, far too high.", "search": "Paths were searched with the potential PET-MAD (PET-MAD-S 1.6, learned from r²SCAN without spin), with D3(BJ) added. From 1 choice of reacting atoms it relaxed 80 poses with the bonds half made, tried to climb from 2 of them to saddles, and drove the bonds from 10 other starts, and found 5 paths, repeats included. One of the lowest paths was then tried in DFT. A lower path, or another reaction altogether, may exist. Any barrier between the gas and the path's start wasn't searched for in DFT.", "clusters": "A value “on a cluster” is the slab's in HSE06-D3(BJ), plus the named method's less HSE06-D3(BJ)'s on H12Cl2Si10, which is cut from each structure around the reacting atoms, with H on its 12 cut bonds. A gas is its own cluster. Those runs are our DFT code's, all-electron and scalar-relativistic, with the functionals in x2c-TZVPPall with added diffuse functions, and with no counterpoise correction. CCSD(T) is on restricted Hartree–Fock orbitals, with a frozen core and frozen natural orbitals, in x2c-TZVPPall, and MP2 adds the step to x2c-QZVPPall with diffuse functions, without extrapolating. Whatever the cluster leaves out, such as most of a molecule's binding by dispersion, stays the hybrid's. As a test of the cut, the change from r²SCAN+rVV10 to HSE06-D3(BJ) in the reaction energy differs by 0.01 eV between cluster and slab, or 0% of that value.", "zero_point_terms": "They are harmonic, from the vibrations of 9 atoms at and around the reacting bonds, with all the others held. Each is for r²SCAN+rVV10's own states, and needn't suit a method whose value is between others."}, "known_errors": ["This sort of step missed our check against measurements. Against the measured activation energy of acetylene's sticking on Si(001), with zero-point terms added and the lowest of our mechanisms, r²SCAN+rVV10 was 0.50 eV too low (311% of its size). On the same structures the error was 0.48 eV (302%) in HSE06-D3(BJ), 0.41 eV (255%) in rev-vdW-DF2, 0.01 eV (6%) in RPBE. An apparent activation energy of sticking is only a rough measure of the saddle's energy from the gas.", "In 94 random steps of this kind, a second search with two to four times the tries found a path more than 0.1 eV lower, or one with no barrier, in 6, where barriers averaged 1.0 eV. Six slower ones hadn't ended, and neither search can find a mechanism that wasn't among its routes.", "On our structures, mostly of non-metals, VASP's single points repeated 133 of r²SCAN+rVV10's barriers to 0.008 eV on average (1% of their mean size), and 159 reaction energies to 0.012 eV (1%). A finer k-mesh moved such values by under 0.01 eV on average (under 1%), and by 0.17 eV at most.", "Energies are electronic ones, extrapolated to no smearing, with no zero-point, thermal or entropy terms and no spin–orbit coupling. They hold for this slab and coverage, and the slab's size wasn't varied for this case."], "reacting_bonds": {"site_and_mechanism": "the Si atom bridges the two sites", "bonds_to_form": ["Si295–Si3", "Si295–Si4"]}, "outcome": "No barrier was found along this path. DFT followed it downhill to the reacted state. It starts 0.22 eV below the reactants apart, with the gas's nearest atom 4.0 Å from one of the surface's. That took a rough scan of the bonds' lengths out of a shallow minimum, which rose by no more than 0.04 eV.", "values": [{"quantity": "barrier from the path's start to its end", "definition": "No saddle was found, in r²SCAN+rVV10. The other methods didn't test that.", "eV": {"r²SCAN+rVV10": 0.0}}, {"quantity": "reaction energy", "definition": "The energy of the path's end less that of the reactants apart. It's negative where the step releases energy. The product is the minimum in which this path ends, and may not be the lowest.", "eV": {"r²SCAN+rVV10": -2.83, "CCSD(T) on a cluster": -2.56, "HSE06-D3(BJ)": -2.85, "rev-vdW-DF2": -2.41, "RPBE": -2.03, "ωB97M-V on a cluster": -2.54}, "agreement": "The slab's 3 methods with dispersion agree on the sign, and span 0.44 eV, or 16% of r²SCAN+rVV10's value. RPBE, without dispersion, has the same sign as r²SCAN+rVV10.", "zero_point_term_to_add_eV": {"r²SCAN+rVV10": 0.06}}], "states": {"about": "All of these are r²SCAN+rVV10's, unless a key names another method. An atom's number is its place in the cell, and a bonded neighbour is any atom within about 1.3 times the sum of the covalent radii, which at a saddle can be a mere contact. Energies count from the surface before the step, with any arriving gas far away. Bader's charges are left out where their basins were doubtful, and on a slab with covalent bonds between like atoms, where their signs can mislead. Löwdin's are on another scale, and are too positive by the electrons that their orbitals miss, as their mean shows. Atoms' moments are Hirshfeld's. A slab's gap and edges are those of the whole thin slab at its k-points, surface states and underside included, so they aren't the material's own. Those points omit Γ, so they can overstate even the slab's gap, and serve only to compare states. Where a molecule has no bound empty level, its LUMO is a state of its box. The dipole is the whole cell's, and is positive where its positive end is on top.", "in_order": [{"state": "the surface before the step", "is": "a minimum", "bonded_neighbours_Å": {"Si3": "Si4 2.25, Si27 2.40, Si31 2.41", "Si4": "Si3 2.25, Si32 2.42, Si28 2.43"}, "loewdin_charges_e": {"Si3": 0.1, "Si4": -0.06, "mean of all atoms": 0.04}, "moments_muB": {"cell": 0.0, "Si4": -0.17, "Si3": 0.15}, "gap_eV": {"r²SCAN+rVV10": 0.88, "HSE06-D3(BJ)": 1.2}, "band_edges_from_the_vacuum_eV": {"r²SCAN+rVV10": {"highest_filled": -4.82, "lowest_empty": -3.94}, "HSE06-D3(BJ)": {"highest_filled": -4.94, "lowest_empty": -3.75}}, "dipole_e_Å": 0.43}, {"state": "the arriving gas", "is": "a molecule of SiCl₂", "bonded_neighbours_Å": {"Si295": "Cl296 2.08, Cl297 2.08"}, "loewdin_charges_e": {"Si295": 0.6, "mean of all atoms": 0.06}, "homo_lumo_gap_eV": {"r²SCAN+rVV10": 3.3, "HSE06-D3(BJ)": 4.12}}, {"state": "the path's start", "is": "no minimum, but the point from which DFT's free relaxation began, as the potential's search placed it", "energy_eV": -0.22, "lengths_Å": {"Si295–Si3": 4.81, "Si295–Si4": 4.03}}, {"state": "the path's end", "is": "a minimum", "energy_eV": -2.83, "lengths_Å": {"Si295–Si3": 2.31, "Si295–Si4": 2.31}, "bonded_neighbours_Å": {"Si3": "Si295 2.31, Si27 2.43, Si31 2.44, Si4 2.47", "Si4": "Si295 2.31, Si28 2.43, Si32 2.44, Si3 2.47", "Si295": "Cl296 2.05, Cl297 2.06, Si4 2.31, Si3 2.31"}, "loewdin_charges_e": {"Si3": -0.03, "Si4": -0.03, "Si295": 0.69, "mean of all atoms": 0.04}, "gap_eV": {"r²SCAN+rVV10": 1.44, "HSE06-D3(BJ)": 1.87}, "dipole_e_Å": 0.22}]}, "structures": {"about": "Positions in Å of the reacting groups and the atoms that hold them, with the vacuum along +z. The slab is periodic in its plane, so two bonded atoms may be printed a cell apart. The minima and saddles are r²SCAN+rVV10's.", "the path's start": "Si3 8.62 15.08 14.49; Si4 10.84 15.05 14.98; Si27 7.73 13.05 13.58; Si28 11.47 13.12 13.60; Si31 7.79 17.25 13.82; Si32 11.41 17.17 13.86; Si295 10.35 14.31 18.91; Cl296 8.47 13.39 19.04; Cl297 11.58 12.71 19.45", "the path's end": "Si3 8.38 15.08 14.79; Si4 10.84 15.08 14.79; Si27 7.74 13.09 13.55; Si28 11.48 13.09 13.55; Si31 7.79 17.24 13.81; Si32 11.43 17.24 13.81; Si295 9.61 15.04 16.75; Cl296 9.61 13.30 17.83; Cl297 9.61 16.66 18.02"}, "run_times": ["relaxations with the learned potential PET-MAD and D3(BJ) (294 atoms): 118 s on 8 vCPUs (AMD EPYC).", "search for the step's paths with the learned potential PET-MAD and D3(BJ) (297 atoms): 2,820 s on 16 vCPUs (Intel Xeon).", "r²SCAN+rVV10 relaxation in our DFT code, with the learned potential PET-MAD choosing the steps, 2 runs (294 atoms): 269 to 289 s each on 16 vCPUs (AMD EPYC).", "a run of our DFT code that needed more memory, 3 runs (294 to 297 atoms): 157 to 265 s each on 16 vCPUs (AMD EPYC).", "r²SCAN+rVV10 single point in our DFT code, with a search for lower electronic states, 4 runs (294 to 297 atoms): 286 to 1,136 s each on 32 vCPUs (AMD EPYC).", "r²SCAN+rVV10 relaxation of a molecule in our DFT code, with the learned potential PET-MAD choosing the steps (3 atoms): 15 s on 8 vCPUs (AMD EPYC).", "r²SCAN+rVV10 single point of a molecule in our DFT code, with a search for lower electronic states (3 atoms): 24 s on 8 vCPUs (AMD EPYC).", "r²SCAN+rVV10 search for saddles and their ends in our DFT code, with the learned potential PET-MAD choosing the steps (297 atoms): 4,452 s on 32 vCPUs (AMD EPYC).", "rev-vdW-DF2 single point of a molecule in our DFT code, with a search for lower electronic states (3 atoms): 11 s on 8 vCPUs (AMD EPYC).", "RPBE single point of a molecule in our DFT code, with a search for lower electronic states (3 atoms): 6 s on 8 vCPUs (AMD EPYC).", "HSE06-D3(BJ) single point of a molecule in our DFT code, with a search for lower electronic states (3 atoms): 16 s on 8 vCPUs (AMD EPYC).", "rev-vdW-DF2 single point in our DFT code, with a search for lower electronic states, 2 runs (294 to 297 atoms): 206 to 300 s each on 32 vCPUs (AMD EPYC, Intel Xeon).", "RPBE single point in our DFT code, with a search for lower electronic states (294 atoms): 329 s on 32 vCPUs (AMD EPYC).", "HSE06-D3(BJ) single point in our DFT code, with a search for lower electronic states, 2 runs (294 to 297 atoms): 44 to 73 s each on one H200.", "RPBE single point in our DFT code, with a search for lower electronic states (297 atoms): 477 s on 16 vCPUs (AMD EPYC).", "r²SCAN+rVV10 force constants by finite differences in our DFT code, 2 runs (294 to 297 atoms): 1,697 to 3,238 s each on 16 vCPUs (AMD EPYC, Intel Xeon).", "r²SCAN+rVV10 force constants by finite differences in our DFT code (3 atoms): 42 s on 8 vCPUs (AMD EPYC).", "single points of a molecule or a capped cluster in HSE06-D3(BJ), ωB97M-V, r²SCAN+rVV10, in a triple-zeta basis, in our DFT code, 3 runs (3 to 24 atoms): 6 to 51 s each on 8 vCPUs (AMD EPYC, Intel Xeon).", "CCSD(T) of a molecule or a capped cluster in a triple-zeta basis, with MP2 in a quadruple-zeta one, in our DFT code, 2 runs (21 to 24 atoms): 79 to 247 s each on 32 vCPUs (AMD EPYC).", "CCSD(T) of a molecule or a capped cluster in a triple-zeta basis, with MP2 in a quadruple-zeta one, in our DFT code (3 atoms): 19 s on 8 vCPUs (Intel Xeon)."]}